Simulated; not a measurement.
{"formula": "Sr2ZnS3", "space_group": "Pnma", "property": "point defect", "of": {"defect": "interstitial H"}, "method": {"name": "HSE06 supercell at one k-point, with the atoms held where r²SCAN left them after a search in PBEsol, and corrected for its size", "program": "VASP 6.6.1, with our DFT code for the band gap and the permittivities, and pydefect 0.10.1 for the correction", "known_error": "Hydrogen's levels were 0.09 eV from measured ones on average in eight semiconductors, though in wide gaps it came out deep where a shallow state is also seen."}, "notes": ["Charges from +1 to −1 were calculated, in a supercell of 96 atoms whose images lie 11.8 Å apart. There, at one mean-value k-point, away from Γ, VASP relaxed eleven defect structures with PBEsol, and then, with r²SCAN, the best at each charge that the defect held. A relaxation stops, often at its first step in the second functional, once it is predicted to gain under 4 meV more in the first or 8 meV in the second, and that gain is counted. One that runs out of steps may have up to 50 meV left. The size correction (after Kumagai and Oba) uses a static permittivity of 11.5 to 12.2 by axis.", "Only its likeliest places were calculated, so a lower one may have been missed. Only the nearest neighbours are listed, so longer bonds may be left out.", "The remaining notes are on the crystal's structure and ground state.", "The gap in r²SCAN is typically 20 to 30% too narrow, by our tests."], "caution": "Some of these results are doubtful; see the notes after them.", "structure": {"cell": {"a": 8.481, "b": 4.072, "c": 16.438}, "sites": [["Sr", "4c", 0.0804, 0.25, 0.2149], ["Sr", "4c", 0.2424, 0.25, 0.9579], ["Zn", "4c", 0.128, 0.25, 0.6338], ["S", "4c", 0.0061, 0.25, 0.4006], ["S", "4c", 0.1812, 0.25, 0.7737], ["S", "4c", 0.3737, 0.25, 0.5719]], "relaxed_in": "r²SCAN", "starting_structure": "a calculated one from the Materials Project"}, "values": {"host_band_gap_eV": 3.38, "stable_charges": [1, -1], "transition_levels": [{"charges": "+1/-1", "above_valence_band_eV": 1.93, "below_conduction_band_eV": 1.45}]}, "ground_state": {"method": "r²SCAN", "program": "our DFT code", "energy_above_hull_meV_per_atom": 36, "magnetic_order": "none"}, "notes_on_the_results": {"notes": ["VASP then ran HSE06 on four of the defect's structures and on the perfect cell, with the atoms held. Those are the states that were stable in r²SCAN or might become so, and the hybrid hasn't tested any other charge. The valence-band top is the perfect cell's highest level, moved by r²SCAN's step from its k-point to the true top, and the gap of 3.4 eV is HSE06's by our DFT code.", "As the Fermi level rises through the gap, the defect's charge goes from +1 to −1. (+1/−1) lies 1.93 eV above the valence-band top and 1.45 eV below the conduction-band bottom. It takes more than one electron at once (negative U), and there the charge 0 lies 0.94 eV higher.", "Counting from the valence-band top, the study from r²SCAN's energies, in the same gap, has (+1/−1) at 1.88 eV.", "At a charge of +1, it has 1 S at 1.36 Å. At a charge of −1, it has 3 Sr at 2.28 to 2.34 Å.", "HSE06 often makes so wide a gap too narrow, by a few tenths of an eV or, in the widest, by over 2 eV, so levels may lie further from one edge or both than is given, and one just inside the true gap may be missed."]}, "run_times": {"this_property": ["Our DFT code, r²SCAN single point (24 atoms, 16 k-points): 11 s on 4 vCPUs (AMD EPYC 9R45).", "Our DFT code, HSE06 single point (24 atoms, 24 k-points): 1.8 min on 32 vCPUs (AMD EPYC).", "Our DFT code, r²SCAN single point with band energies (24 atoms, 32 k-points, bands at 4 k-points): 33 s on 4 vCPUs (AMD EPYC).", "Our DFT code, r²SCAN DFPT Γ-point phonons, permittivity and Born charges with their ground state (24 atoms, 30 k-points, further k-points of its own for the field's response): 2.3 min on 16 vCPUs (AMD EPYC).", "pydefect, finite-size charge corrections, 19 runs: 2 to 4 s each on 4 vCPUs, summing to 48 s.", "Its runs, timed or not, include those on the perfect crystal, and the semilocal search for the defect's structures."]}}